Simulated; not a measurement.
{"formula": "KTlOsF6", "space_group": "C2", "property": "magnetic ground state among collinear orders", "method": {"name": "r²SCAN", "program": "dft", "known_error": "On insulators without a U in our tests, it told rightly whether a magnet has a net moment or is an antiferromagnet in 124 of 135, missed measured ordered moments by 0.4 μB on average, and gave an order to 9 of 22 that really have none. Its competing phases and elements may have used any of our builds. Put on one zero, their energies agreed within 0.13 meV per atom in nine of ten, but about one magnetic run in fifty ended in another state."}, "notes": ["The moments are spins alone, and a site's is that within a sphere whose radius is about 0.4 of its atom's shortest bond. That holds only a third to three quarters of a 4d or 5d ion's spin.", "A label such as F1 counts that element's sites, in the structure's order.", "The values with spin–orbit coupling rest on a further run, with no atom moved and the spins started along c. All the others leave it out.", "The magnetic orders were compared without spin–orbit coupling, which is strong on Os, and can change which is lowest."], "caution": "Some of these results are doubtful; see the notes after them.", "structure": {"cell": {"a": 6.391, "b": 10.738, "c": 5.186, "beta": 91.96}, "sites": [["K", "2a", 0, 0, 0], ["Tl", "2b", 0, 0.3402, 0.5], ["Os", "2a", 0, 0.6626, 0], ["F", "4c", 0.138, 0.5297, 0.2088], ["F", "4c", 0.1378, 0.795, 0.2083], ["F", "4c", 0.2353, 0.6614, 0.7818]], "relaxed_in": "r²SCAN", "starting_structure": "a calculated one from the Alexandria database"}, "values": {"magnetic_order": "ferromagnetic", "kind_of_order_is_decided_in_this_method": false, "net_moment_μB_per_formula_unit": 2.0, "magnetisation_T": 0.13, "site_moments_μB": {"Os": 1.0, "F1": 0.03, "F3": 0.1, "F2": 0.04}, "with_spin_orbit": {"sizes_of_spin_moments_μB": {"Os": 0.94}, "net_spin_moment_μB_per_formula_unit": 1.89}, "without_it_on_the_same_k_points": {"sizes_of_spin_moments_μB": {"Os": 1.0}, "net_spin_moment_μB_per_formula_unit": 2.0}, "list_of_orders_from_another_structure_or_filling": [{"order": "parallel spins", "energy_meV_per_magnetic_atom": 0}, {"order": "spins opposed in all of the Os–Os pairs at 5.19 Å and none at 6.25 Å", "energy_meV_per_magnetic_atom": 0.0}, {"order": "spins opposed in all of the Os–Os pairs at 5.19 Å and all at 6.25 Å", "energy_meV_per_magnetic_atom": 0.0}, {"order": "spins opposed in none of the Os–Os pairs at 5.19 Å and half at 6.25 Å", "energy_meV_per_magnetic_atom": 0.1}]}, "ground_state": {"method": "r²SCAN", "program": "dft", "energy_above_hull_meV_per_atom": 63}, "notes_on_the_results": {"notes": ["By their coarse meshes of k-points, the list's energies can be several meV off.", "The runs in the list of orders had another structure, spin state or filling of the orbitals than the ground state, so their energies don't measure the coupling of its spins.", "The lowest orders that were compared lie within 1 meV per magnetic atom of each other, so in this method the crystal would order only below about 10 K, if at all, unless other pairs of spins couple more strongly.", "The crystal's relaxation began in space group P312 with 9 atoms in the primitive cell, and didn't keep that symmetry.", "The magnetic order is undecided, since the lowest states are too close to rank with confidence. One of them has opposed spins and no net moment, and the values are for another.", "This is the lowest state found from 13 collinear starts. The list's distances and energies, per Os, are from rougher runs with fewer k-points, on one structure close to the final one. With the two compared states relaxed and with the full k-points, the best other state lies within 0.1 meV per Os of it. In the rougher runs, an opposed order at 0.0 meV per Os has a gap in r²SCAN that is 0.08 eV wider than parallel spins'. The list leaves out further states, from +0.2 up.", "The starting structure's symmetry leaves electrons in a partly filled degenerate level, so strains that split it were tried too, and led to this state.", "Parallel spins gain 179 meV per Os on leaving the crystal's symmetry, under which the electrons share a degenerate level's orbitals equally. That comes from filling some of those orbitals rather than others, together with the distortion, and mostly from the filling if the atoms hardly move.", "Without a U, the gap in r²SCAN of a compound with moments on an open d shell can be several times too narrow."]}}